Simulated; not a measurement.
{"formula": "LaRhPtIn", "space_group": "P-6m2", "property": "relaxed structure and formation energy", "method": {"name": "r²SCAN", "program": "our DFT code", "known_error": "On alloys and other crystals with few anions or none in our tests, it missed measured formation enthalpies by 0.05 eV per atom and volumes by 1.5% on average. Its competing phases and elements may have used any of our builds. Put on one zero, their energies agreed within 0.13 meV per atom in nine of ten, but about one magnetic run in fifty ended in another state."}, "notes": ["A learned potential took the relaxation's first steps, and DFT finished it. No distortion of lower symmetry was looked for, except any that an order of spins or orbitals brings, so the crystal may be unstable against one.", "The values with spin–orbit coupling rest on a further run, with no atom moved. All the others leave it out. In our tests on six compounds, our DFT code and VASP differed by 0.01 eV per atom on average in the coupling's effect on the formation energy.", "The hull is built from a list of measured and predicted phases of these elements, in the same method. Most of those were relaxed by a learned potential and then loosely by DFT, which in a few left the potential's cell as it was.", "In our tests the cohesive energies of 22 transition metals missed by 0.4 eV per atom on average, and a compound carries its elements' errors in proportion.", "The states at the Fermi level are averaged over about 0.1 eV.", "A label such as La1 counts that element's sites, in the structure's order.", "The formation energy is relative to double hcp La, fcc Rh, fcc Pt and tetragonal In.", "Our list of phases has no other structure of this formula, so none was compared."], "structure": {"cell": {"a": 4.578, "c": 9.486}, "sites": [["La", "1a", 0, 0, 0], ["La", "1d", "1/3", "2/3", 0.5], ["Rh", "2g", 0, 0, 0.3292], ["Pt", "2h", "1/3", "2/3", 0.1726], ["In", "2i", "2/3", "1/3", 0.2559]], "relaxed_in": "r²SCAN", "before_relaxation": {"source": "a calculated one from the Open Quantum Materials Database", "space_group": "P-6m2", "cell": {"a": 4.631, "c": 9.373}, "sites": [["La", "1a", 0, 0, 0], ["La", "1d", "1/3", "2/3", 0.5], ["Rh", "2g", 0, 0, 0.3329], ["Pt", "2h", "1/3", "2/3", 0.1673], ["In", "2i", "2/3", "1/3", 0.2564]]}}, "values": {"formation_energy_eV_per_atom": -0.845, "energy_above_hull_meV_per_atom": 63, "cohesive_energy_eV_per_atom": 5.21, "band_gap_eV": 0.0, "states_at_fermi_level_per_eV_per_atom": 0.5, "unenhanced_sommerfeld_coefficient_mJ_per_K2_per_mol_of_atoms": 1.19, "density_g_per_cm3": 10.64, "volume_Å3_per_atom": 21.52, "magnetic_order": "none", "formation_energy_with_spin_orbit_eV_per_atom": -0.826, "band_gap_with_spin_orbit_eV": 0.0, "states_at_fermi_level_with_spin_orbit_per_eV_per_atom": 0.51, "dimensions_of_bonding": 3, "is_polar": false, "nearest_neighbours_Å": {"Rh–In": 2.73, "Pt–In": 2.76, "La–Rh": 3.1, "La–Pt": 3.11}, "neighbours": {"La1": "6 Pt at 3.11 Å, 2 Rh at 3.12 Å and 6 In at 3.59 Å", "La2": "6 Rh at 3.10 Å, 2 Pt at 3.11 Å and 6 In at 3.51 Å", "Rh": "3 In at 2.73 Å, 3 Pt at 3.03 Å, 4 La (3 at 3.10 and 1 at 3.12 Å) and 1 Rh at 3.24 Å", "Pt": "3 In at 2.76 Å, 3 Rh at 3.03 Å, 4 La at 3.11 Å and 1 Pt at 3.27 Å", "In": "3 Rh at 2.73 Å, 3 Pt at 2.76 Å and 6 La (3 at 3.51 and 3 at 3.59 Å) [distorted icosahedron]"}, "lowest_mixture_of_other_formulas": [{"formula": "LaPtIn", "space_group": "P-62m", "share_of_atoms": 0.375, "formation_energy_eV_per_atom": -1.104, "structure_is_from": "the Materials Project"}, {"formula": "LaRhPt", "space_group": "Imma", "share_of_atoms": 0.375, "formation_energy_eV_per_atom": -0.974, "structure_is_by_analogy": true}, {"formula": "RhIn", "space_group": "Pm-3m", "share_of_atoms": 0.25, "formation_energy_eV_per_atom": -0.515, "structure_is_from": "the Materials Project"}], "energy_above_that_mixture_meV_per_atom": 63}, "notes_on_the_results": {"notes": ["No lower state came from starting with parallel or opposed spins."]}, "run_times": {"relaxation_and_ground_state": ["The learned potential PET-MAD, first guess at the structure, which DFT may not use (8 atoms): 9 s on 4 vCPUs (AMD EPYC).", "Our DFT code, r²SCAN single point, 9 runs: from 11 s (8 atoms, 256 k-points, light settings) to 37 s (16 atoms, 128 k-points, spin-polarised, light settings) on 4 vCPUs (AMD EPYC), summing to 3.3 min.", "Our DFT code, r²SCAN single point, 2 runs (16 atoms, 128 k-points, spin-polarised, light settings): 18 to 22 s each on 16 vCPUs (AMD EPYC).", "Our DFT code, r²SCAN relaxation (8 atoms, 256 k-points, 8 steps): 40 s on 4 vCPUs (AMD EPYC).", "Our DFT code, r²SCAN relaxation (8 atoms, 726 k-points, 5 steps): 14 s on 16 vCPUs (AMD EPYC).", "Our DFT code, r²SCAN single point with band energies (8 atoms, 405 k-points, bands at 114 k-points): 30 s on 4 vCPUs (AMD EPYC).", "Our DFT code, r²SCAN single point with density of states (8 atoms, 147 k-points, 1,176-point k-mesh for the density of states): 20 s on 4 vCPUs (AMD EPYC).", "Our DFT code, r²SCAN+SOC single point with density of states (8 atoms, 147 k-points, 1,176-point k-mesh for the density of states): 23 s on 16 vCPUs (AMD EPYC).", "Together these used 40 vCPU-minutes."]}}